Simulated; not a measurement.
{"formula": "Sr3Cr(BO3)3", "space_group": "R-3", "property": "band gap", "method": {"name": "HSE06, without phonons or spin–orbit coupling", "program": "dft", "known_error": "In our tests on 44 magnetic insulators of 3d metals, HSE06 missed the measured gap, mostly an edge of absorption, by 0.7 eV on average, and was usually too wide."}, "notes": ["The least direct gap is taken within one spin.", "Excitations within a partly filled d shell can absorb light far below this gap.", "Coordinates of k are in the reciprocal axes of the conventional cell.", "The remaining notes are on the crystal's structure and ground state.", "r²SCAN+U can choose the wrong magnetic order, or give one to a crystal that really has none."], "caution": "The crystal's structure or ground state is in some doubt; see the notes after the results.", "values": {"band_gap_eV": 4.87, "gap_type": "indirect, but nearly direct", "valence_top_at": "zone-boundary point k = (0.5, 0.5, 0)", "conduction_bottom_at": "Γ", "least_direct_gap_eV": 4.9, "least_direct_gap_at": "zone-boundary point k = (0.5, 0.5, 0)", "sizes_of_the_largest_moments_within_atomic_spheres_μB": {"Cr": 2.53}}, "structure": {"cell": {"a": 11.969, "c": 9.011}, "sites": [["Sr", "18f", 0.0391, 0.4722, 0.3049], ["Cr", "3a", 0, 0, 0], ["Cr", "3b", 0, 0, 0.5], ["B", "18f", 0.054, 0.1845, 0.232], ["O", "18f", 0.0101, 0.2639, 0.1842], ["O", "18f", 0.0257, 0.8801, 0.1374], ["O", "18f", 0.0482, 0.1578, 0.3824]], "relaxed_in": "r²SCAN+U (U = 1 eV on Cr)", "starting_structure": "a guess, made by putting other elements into another crystal's structure, and relaxing or resizing it with learned potentials"}, "ground_state": {"method": "r²SCAN+U", "program": "dft", "energy_above_hull_meV_per_atom": 0, "band_gap_eV": 3.38, "magnetic_order": "ferromagnetic", "kind_of_order_is_decided_in_this_method": false}, "notes_on_the_results": {"notes": ["Both edges belong to the majority spin.", "The remaining notes are on the crystal's structure and ground state.", "The magnetic order is undecided, since the lowest states are too close to rank with confidence."]}, "run_times": {"this_property": ["HSE06 single point with band energies (32 atoms, 3×3×3 k-mesh, bands at 3 k-points, spin-polarised): 76 s on 16 vCPUs (AMD EPYC)."]}}